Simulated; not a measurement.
{"formula": "CrFe6B2", "space_group": "Immm", "property": "relaxed structure and formation energy", "method": {"name": "r²SCAN", "program": "dft", "known_error": "On magnetic metals in our tests, it missed measured formation enthalpies by 0.08 eV per atom and volumes by 2% on average. Its competing phases and elements may have used any of our builds. Put on one zero, their energies agreed within 0.13 meV per atom in nine of ten, but about one magnetic run in fifty ended in another state."}, "notes": ["A learned potential took the relaxation's first steps, and DFT finished it. No distortion of lower symmetry was looked for, except any that an order of spins or orbitals brings, so the crystal may be unstable against one.", "The hull is built from a list of measured and predicted phases of these elements, in the same method. Most of those were relaxed by a learned potential and then loosely by DFT, which in a few left the potential's cell as it was.", "In our tests the cohesive energies of 22 transition metals missed by 0.4 eV per atom on average, and a compound carries its elements' errors in proportion.", "The states at the Fermi level are averaged over about 0.1 eV.", "A label such as Cr1 counts that element's sites, in the structure's order.", "The formation energy is relative to antiferromagnetic bcc Cr, ferromagnetic bcc Fe and α-rhombohedral B.", "Our list of phases has no other structure of this formula, so none was compared.", "r²SCAN puts the magnetic metals Cr, Fe and Co too low in energy beside many of their compounds, so one that has been made can seem unstable, most of all where that element is among its competing phases. In our tests, the formation energies of CoSb, Co₂P, Zr₂Co, HfCo₂, FeGe, FeSi and Cr₃Si lay about 0.1 to 0.2 eV per atom above measured ones, but those of Pt's alloys with Cr or Fe (CrPt₃, FePt, FePt₃ and Fe₃Pt) lay about as far below.", "r²SCAN can give a metal moments that are too large, or that the real one lacks, and can choose the wrong order."], "structure": {"cell": {"a": 6.719, "b": 7.086, "c": 7.729}, "sites": [["Cr", "2a", 0, 0, 0], ["Cr", "2c", 0.5, 0.5, 0], ["Fe", "8l", 0, 0.2206, 0.2483], ["Fe", "8m", 0.3002, 0, 0.32], ["Fe", "8n", 0.2906, 0.1978, 0], ["B", "4g", 0, 0.36, 0], ["B", "4j", 0.5, 0, 0.1122]], "relaxed_in": "r²SCAN", "before_relaxation": {"source": "a calculated one from the Alexandria database", "space_group": "Immm", "cell": {"a": 6.721, "b": 6.872, "c": 7.626}, "sites": [["Cr", "2a", 0, 0, 0], ["Cr", "2c", 0.5, 0.5, 0], ["Fe", "8l", 0, 0.2072, 0.2455], ["Fe", "8m", 0.2994, 0, 0.3215], ["Fe", "8n", 0.2925, 0.1931, 0], ["B", "4g", 0, 0.3523, 0], ["B", "4j", 0.5, 0, 0.117]]}}, "values": {"formation_energy_eV_per_atom": -0.014, "energy_above_hull_meV_per_atom": 161, "cohesive_energy_eV_per_atom": 4.89, "band_gap_eV": 0.0, "states_at_fermi_level_per_eV_per_atom": 0.61, "unenhanced_sommerfeld_coefficient_mJ_per_K2_per_mol_of_atoms": 1.43, "density_g_per_cm3": 7.38, "volume_Å3_per_atom": 10.22, "magnetic_order": "ferrimagnetic", "kind_of_order_is_decided_in_this_method": true, "net_moment_μB_per_formula_unit": 10.8, "dimensions_of_bonding": 3, "is_polar": false, "nearest_neighbours_Å": {"B–B": 1.73, "Fe–B": 2.09, "Cr–Fe": 2.4}, "neighbours": {"Cr1": "8 Fe (4 at 2.40 and 4 at 2.48 Å) and 2 B at 2.55 Å", "Cr2": "12 Fe (4 at 2.45, 4 at 2.50 and 4 at 2.56 Å) [icosahedron]", "Fe1": "2 B at 2.16 and 2.25 Å, 8 Fe at 2.45 to 2.74 Å and 2 Cr at 2.48 and 2.50 Å", "Fe2": "3 B (1 at 2.09 and 2 at 2.17 Å), 10 Fe at 2.45 to 2.84 Å and 1 Cr at 2.45 Å", "Fe3": "3 B (2 at 2.17 and 1 at 2.27 Å), 2 Cr at 2.40 and 2.56 Å and 10 Fe at 2.47 to 2.84 Å", "B1": "1 B at 1.98 Å, 8 Fe (2 at 2.16, 4 at 2.17 and 2 at 2.27 Å) and 1 Cr at 2.55 Å", "B2": "1 B at 1.73 Å and 8 Fe (2 at 2.09, 4 at 2.17 and 2 at 2.25 Å)"}, "shortest_distances_of_other_pairs_Å": {"Cr–Cr": 3.86}, "lowest_mixture_of_other_formulas": [{"formula": "Fe", "share_of_atoms": 0.444}, {"formula": "Fe2B", "space_group": "I4/mcm", "share_of_atoms": 0.333, "formation_energy_eV_per_atom": -0.243, "structure_is_from": "the Materials Project"}, {"formula": "CrB", "space_group": "I4_1/amd", "share_of_atoms": 0.222, "formation_energy_eV_per_atom": -0.424, "structure_is_from": "the Materials Project"}], "energy_above_that_mixture_meV_per_atom": 161}, "run_times": {"relaxation_and_ground_state": ["The learned potential PET-OMat, first guess at the structure, which DFT may not use (18 atoms): 9 s on 4 vCPUs (AMD EPYC).", "r²SCAN single point, with its SCF unconverged (18 atoms, 4×4×4 k-mesh, spin-polarised): 6.4 min on 4 vCPUs (Intel Xeon).", "r²SCAN single point, 5 runs (18 atoms, spin-polarised): from 92 s to 10 min (both of those: 192 k-points, light settings) on 16 vCPUs, summing to 28 min.", "r²SCAN relaxation, 4 runs (spin-polarised): from 53 s (18 atoms, 6×6×6 k-mesh, 8 steps) to 3.5 min (18 atoms, 6×6×6 k-mesh, 9 steps) on 16 vCPUs (Intel Xeon), summing to 8.1 min.", "r²SCAN single point (18 atoms, 192 k-points, light settings): 21 s on 4 vCPUs (Intel Xeon).", "r²SCAN single point, 78 runs (spin-polarised): from 15 s to 86 s (both of those: 18 atoms, 192 k-points, light settings) on 16 vCPUs, summing to 47 min.", "r²SCAN single point with band energies (18 atoms, 500 k-points, bands at 244 k-points, spin-polarised): 81 s on 16 vCPUs (Intel Xeon).", "Together these used 23 vCPU-hours."]}}